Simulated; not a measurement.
{"formula": "ZnIn2Te4", "space_group": "I-42m", "property": "Bader charges", "method": {"name": "r²SCAN+rVV10, with Bader's analysis of the density", "program": "our DFT code", "known_error": "In our tests on over 100 crystals, our DFT code's and VASP's mean charges of an element differed by 0.01 e in the median, and by about 0.3 e at most, in perchlorates, where our DFT code's match a calculation with all the electrons."}, "notes": ["A Bader charge is not an oxidation state: in a salt it's usually smaller, and in an alloy it also counts how the atoms share the space.", "Our own script averages the atoms' charges, and gives any maximum of the density on a bond between two like atoms of a non-metal or metalloid to those atoms.", "The values leave out spin–orbit coupling.", "The remaining notes are on the crystal's structure and ground state.", "Without spin–orbit coupling, a narrow gap in r²SCAN+rVV10 of a compound of Sb, Te, Hg or Tl can be too wide as well as too narrow.", "With spin–orbit coupling a gap in r²SCAN+rVV10 is usually too narrow, so it needn't be nearer the real one than the gap without."], "structure": {"cell": {"a": 6.195, "c": 12.246}, "sites": [["Zn", "2a", 0, 0, 0], ["In", "4d", 0, 0.5, 0.25], ["Te", "8i", 0.2363, 0.2363, 0.3927]], "relaxed_in": "r²SCAN+rVV10", "starting_structure": "a calculated one from the Alexandria database"}, "values": {"mean_charges_e": {"Zn": 0.57, "In": 0.81, "Te": -0.55}, "mean_basin_volumes_Å3": {"Zn": 17.4, "In": 24.4, "Te": 42.2}}, "ground_state": {"method": "r²SCAN+rVV10", "program": "our DFT code", "energy_above_hull_meV_per_atom": 0, "magnetic_order": "none"}, "run_times": {"this_property": ["Our DFT code, r²SCAN+rVV10 single point with Bader charges (7 atoms, 200 k-points): 31 s on 4 vCPUs (AMD EPYC)."]}}